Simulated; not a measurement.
{"formula": "CaLa2VO6", "space_group": "P2_1/c", "property": "a calculation that gave no result", "of": {"calculation": "magnetocrystalline anisotropy", "settings": {"functional": "r2SCAN", "self-consistent": false}}, "method": {"name": "magnetocrystalline anisotropy, for the crystal as relaxed in r²SCAN+U (U = 1 eV on V)", "program": "dft"}, "notes": ["The remaining notes are on the crystal's structure and ground state.", "r²SCAN+U can choose the wrong magnetic order, or give one to a crystal that really has none.", "A U can give moments to a compound with one d electron that really has none, as it does the metal SrVO₃, and VO₂, whose ions really pair."], "caution": "The crystal's structure or ground state is in some doubt; see the notes after the results.", "structure": {"cell": {"a": 5.637, "b": 5.831, "c": 9.848, "beta": 124.14}, "sites": [["Ca", "2a", 0, 0, 0], ["La", "4e", 0.2615, 0.0524, 0.7503], ["V", "2d", 0.5, 0, 0.5], ["O", "4e", 0.165, 0.0407, 0.2699], ["O", "4e", 0.2751, 0.6778, 0.0469], ["O", "4e", 0.3808, 0.2186, 0.062]], "relaxed_in": "r²SCAN+U (U = 1 eV on V)", "starting_structure": "a calculated one from the Alexandria database"}, "ground_state": {"method": "r²SCAN+U", "program": "dft", "energy_above_hull_meV_per_atom": 25, "magnetic_order": "ferromagnetic", "kind_of_order_is_decided_in_this_method": false}, "notes_on_the_results": {"notes": ["The anisotropy is not settled, since second variation couldn't be solved, and self-consistent runs alone aren't made for an order of so low a symmetry. The finest k-mesh has 60 points, with a smearing of 0.05 eV.", "The remaining notes are on the crystal's structure and ground state.", "The magnetic order is undecided, since the lowest states are too close to rank with confidence.", "The gap depends on the order: in r²SCAN+U and on the same k-points, another state, with opposed spins and no net moment, has a gap that is 0.20 eV wider."]}, "run_times": {"this_calculation": ["r²SCAN single point with force-theorem magnetic anisotropy, stopped by an error (20 atoms, 36 k-points, spin-polarised): 38 s on 16 vCPUs (AMD EPYC).", "r²SCAN single point (20 atoms, 36 k-points, spin-polarised): 60 s on 4 vCPUs (AMD EPYC).", "r²SCAN single point (20 atoms, 60 k-points, spin-polarised): 29 s on 16 vCPUs (AMD EPYC).", "pymatgen, Ewald sums of magnetic dipoles: 1 s on 4 vCPUs (Intel Xeon).", "Together these used 22 vCPU-minutes."]}}